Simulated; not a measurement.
{"material": "amorphous Ta₇₀Ti₃₀ oxide", "nominal_atomic_percent": {"O": 70.15, "Ta": 20.9, "Ti": 8.96}, "how_its_cells_were_made": "The learned potential PET-MAD-S 1.6 cooled 6 melts of about 100 atoms (starting temperature 3900 to 4500 K) at 85 to 98 K/ps, with its pressure corrected to DFT's, to 45% of their starting temperature, and then to 300 K in a few ps. VASP, in r²SCAN+rVV10 without spin, then relaxed each glass's atoms and volume at 0 K. Springs kept the hot anions from pairing. So fast a quench leaves more disorder than a real glass has, and the composition may really crystallise or unmix.", "cell": "Number 3 of 6. One cell's values scatter about the glass's.", "atoms_in_the_cell": {"O": 68, "Ta": 20, "Ti": 9}, "structure": {"method": "A learned potential's quench, last relaxed in r²SCAN+rVV10 by our DFT code.", "cubic_cell_side_angstrom": 10.657, "positions_angstrom": {"O": [[9.48, 5.23, 0.61], [8.32, 3.55, 9.16], [6.08, 5.54, 2.13], [3.05, 2.03, 0.42], [4.06, 10.56, 0.11], [9.28, 0.89, 2.44], [3.1, 8.67, 8.85], [0.16, 1.04, 6.21], [4.04, 5.48, 5.04], [0.18, 3.36, 7.53], [6.8, 8.24, 6.91], [10.5, 8.49, 9.81], [6.83, 0.33, 2.25], [1.34, 6.24, 10.0], [10.15, 5.2, 8.9], [5.16, 1.47, 4.82], [7.48, 8.83, 3.44], [3.05, 4.8, 0.81], [3.24, 8.09, 6.06], [1.21, 6.79, 7.44], [5.61, 8.41, 1.19], [2.84, 10.6, 6.85], [0.07, 3.04, 4.39], [4.95, 0.17, 8.42], [8.6, 9.97, 0.21], [1.89, 1.61, 2.44], [6.46, 4.13, 4.44], [2.19, 4.27, 6.59], [5.08, 6.45, 7.19], [5.53, 7.44, 4.15], [5.1, 3.43, 10.1], [3.22, 6.77, 2.66], [5.94, 5.95, 9.76], [10.54, 3.04, 1.61], [2.6, 8.78, 1.0], [9.79, 10.07, 4.41], [9.76, 7.09, 4.03], [8.23, 7.01, 1.85], [1.44, 6.24, 4.75], [0.19, 7.33, 1.33], [9.32, 8.14, 6.64], [3.81, 6.93, 10.63], [1.08, 5.25, 2.22], [5.0, 3.34, 6.53], [7.82, 1.96, 4.09], [8.27, 2.91, 6.38], [9.88, 5.37, 6.21], [6.32, 1.36, 7.02], [5.2, 2.73, 2.47], [0.98, 0.11, 0.18], [2.83, 3.66, 3.18], [8.78, 4.51, 3.14], [2.8, 1.97, 5.34], [8.42, 7.11, 9.38], [7.83, 10.44, 5.79], [3.75, 0.16, 2.77], [1.02, 3.57, 10.18], [7.5, 5.49, 7.34], [6.4, 1.17, 10.23], [0.81, 8.88, 5.78], [0.42, 10.02, 8.01], [3.55, 2.13, 8.24], [5.99, 8.72, 9.14], [3.3, 5.05, 8.62], [8.54, 10.35, 8.14], [9.49, 1.57, 10.27], [7.96, 2.9, 1.4], [5.22, 9.86, 6.14]], "Ta": [[5.07, 7.9, 5.89], [7.79, 0.96, 0.81], [2.06, 9.01, 7.3], [6.87, 6.88, 8.46], [10.14, 10.32, 9.78], [2.12, 6.82, 1.08], [1.81, 3.33, 1.41], [1.01, 2.62, 5.92], [9.75, 9.97, 6.36], [6.67, 10.14, 7.58], [4.39, 8.72, 10.28], [4.32, 1.19, 6.7], [8.07, 10.56, 3.8], [9.76, 3.54, 10.41], [4.53, 1.67, 9.81], [9.74, 6.06, 2.49], [6.49, 7.46, 2.48], [3.8, 1.88, 3.47], [10.64, 7.0, 5.73], [8.91, 4.25, 7.47]], "Ti": [[10.14, 6.77, 10.16], [4.02, 4.82, 6.72], [2.51, 0.13, 1.26], [1.34, 5.11, 8.23], [2.72, 5.49, 3.79], [4.33, 5.09, 10.12], [6.69, 2.66, 5.48], [6.64, 3.91, 2.65], [9.39, 2.65, 3.08]]}}, "density": {"method": "The volume that VASP's r²SCAN+rVV10 gave after the learned potential's quench.", "known_error": "It was 4% from the measured density (root mean square) in 45 oxide glasses and dense films.", "g_per_cm3": 7.05}, "thermal_conductivity": {"method": "Calculated by the harmonic theory of Allen and Feldman, in r²SCAN+rVV10 without spin, by our plane-wave PAW DFT code. That relaxed the cell's atoms again at its volume, to 0.003 eV/Å, and found its force constants by perturbation theory, at 500 eV and Γ. They were interpolated to 4×4×4 wavevectors, with the long-ranged forces of the Born charges. A mode's diffusivity sums its couplings to the others by the heat flux, and we gave that sum's delta function a Gaussian's standard deviation of 1.2 meV, which is four spacings of the lower half of the modes. The modes have Bose–Einstein statistics, and the structure is frozen at every temperature. Anharmonicity, the long free paths of sound waves, any electrons' heat and a film's interfaces are left out.", "known_error": "It usually reads low, and it failed its check on films. For about 55 bulk oxide glasses at room temperature, it gave a median 0.8 of the measured value, and 0.65 to 1.1 for eight in ten. About a quarter of those were measured as diffusivities, which we multiplied by our own heat capacities. For 19 oxide and nitride films the median was 0.8 too, but that range was 0.5 to 1.6, and it predicted the changes between one laboratory's films no better than assuming none. In–Zn and In–Ga–Zn oxides read 0.45 to 0.75, and no oxide of Hf or Zr could be checked. Other temperatures are nearly unchecked, and the cold values can be much lower still, as Si₃N₄'s was at 100 K.", "at_300_k_w_per_m_k": 0.818, "along_x_y_and_z_at_300_k_w_per_m_k": [0.844, 0.827, 0.782], "by_temperature_w_per_m_k": {"100 K": 0.392, "150 K": 0.55, "200 K": 0.667, "250 K": 0.754, "300 K": 0.818, "400 K": 0.9, "500 K": 0.948, "600 K": 0.978}}, "dielectric_response": {"method": "Perturbation theory in r²SCAN+rVV10 by our DFT code, on a shifted 2×2×2 mesh, with the ions' part from the harmonic modes at Γ. One soft mode can dominate that part in a cell.", "known_error": "These weren't themselves checked against measurements. In 356 oxide cells both constants were a median 2% above those of a method in VASP, whose static constant erred by about 25% against measured oxides. That one was 1.6 to 1.8 times too high for five of nine films with much La or Zr, and only 0.4 to 0.6 of the four highest measured constants, those of Nb₂O₅, SrTa₂O₆, LaLuO₃ and a bismuth borate.", "electronic_dielectric_constant": 4.93, "static_dielectric_constant": 23.9, "mean_born_charges_e": {"O": -2.59, "Ta": 6.44, "Ti": 5.26}}, "run_times": ["r²SCAN+rVV10 relaxation, perturbation theory with a field and Allen–Feldman sums in our DFT code (97 atoms): 593 s on 16 vCPUs (AMD EPYC)."]}